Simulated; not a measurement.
{"formula": "SrLa3Se4", "space_group": "Cmmm", "property": "optical response and colour of a metal", "method": {"name": "r²SCAN+rVV10", "program": "dft", "known_error": "In our tests on 21 metals, its reflectance near 633 nm missed the measured one by 4 percentage points in the median, but by 19 to 28 in copper, TiN and AuAl₂, and in an earlier test by 38 in VN."}, "notes": ["The spectrum is that of independent particles, without local fields or spin–orbit coupling. The free electrons' damping isn't calculated, but taken as 0.1 eV. The transitions between bands are smeared by 0.1 eV, and their lifetimes, which would smooth peaks and dips, are left out.", "A reflectance is a flat surface's at normal incidence, and the colour is that of its mirror reflection in daylight. They and ε are means over polarisations. The film is free-standing and has that mean ε, and the sunlight is AM1.5G. The sphere is far smaller than the wavelength, and a value for a range is a mean over photon energy. The dip is the lowest clear local minimum from 390 to 750 nm, and its place is only rough.", "r²SCAN+rVV10 misplaces the f levels of La, so the transitions from or to them are unreliable.", "The lowest plasmon is taken as the first energy at which ε₁ rises through zero with an ε₂ under 2, or under 5 if that zero is sharp. The strongest peak of energy loss can lie far higher. Over 8 eV ε₁ often grazes zero, so the plasmon can be many eV wide, and another zero could have counted. Its energy hasn't been tested against measurement."], "values": {"unscreened_plasma_energy_of_free_electrons_eV": 4.11, "least_unscreened_plasma_energy_over_polarisations_eV": 3.86, "polarisation_of_plasmon_and_onset": "along c", "lowest_plasmon_eV": 11.35, "interband_onset_eV": null, "reflectance_percent": {"450 nm": 7, "550 nm": 23, "633 nm": 20, "650 nm": 20}, "permittivity_at_633_nm": {"ε1": 0.71, "ε2": 3.1}, "dip_in_reflectance": {"wavelength_nm": 440, "reflectance_percent": 7}, "interband_ε2": {"0.5 eV": 27, "0.75 eV": 5.4, "1 eV": 2.3, "1.25 eV": 1.6, "1.5 eV": 1.6, "2 eV": 3.1, "3 eV": 0.93, "5 eV": 7.5}, "colour_CIELAB": {"L*": 53, "a*": -9, "b*": 31, "C*": 32}, "sunlight_absorbed_by_an_opaque_piece_percent": 51, "daylight_through_a_10_nm_film_percent": 72, "width_of_hyperbolic_range_eV": 0.0, "absorption_of_a_small_sphere_in_water_um2_per_um3": {"400 to 700 nm": 21, "700 to 1350 nm": 29}, "mean_interband_ε2_from_800_to_2500_nm": 4.8}, "structure": {"cell": {"a": 8.666, "b": 12.221, "c": 4.305}, "sites": [["Sr", "2a", 0, 0, 0], ["La", "2b", 0.5, 0, 0], ["La", "4f", 0.25, 0.25, 0.5], ["Se", "4h", 0.2508, 0, 0.5], ["Se", "4i", 0, 0.2499, 0]], "relaxed_in": "r²SCAN+rVV10", "starting_structure": "a calculated one from the Alexandria database"}, "ground_state": {"method": "r²SCAN+rVV10", "program": "dft", "energy_above_hull_meV_per_atom": 32, "magnetic_order": "none"}, "notes_on_the_results": {"notes": ["The free electrons' plasma energy is 4.11 eV (4.0 along a, 3.9 along b and 4.5 along c). The plasmon is given for light polarised along c, where the crystal conducts best. That polarisation's ε₁ first rises through zero at 1.84 eV, but with an ε₂ of 2.7 that is too damped to count as a plasmon. With such a loss a zero counts only if its width is under a fifth of its energy, and this one's width is 0.72 eV. The lowest zero that is sharp, or has little loss, is the plasmon at 11.35 eV.", "Up to 8 eV, the mean ε₂ of the transitions between bands has local peaks of 3.5 at 2.2 eV and 7.9 at 5.7 eV. For light polarised along c, the ε₂ of the transitions between bands is already over 1 at 0.3 eV, the lowest energy that is looked at, so no onset is given. But it falls under 1 higher up. Counting only energies below 5 eV, it stays there longest from 2.90 eV, and that stretch ends at 3.48 eV. A clear window, in which it stays under 1 just above the plasmon, is looked for only where the plasmon lies under 5 eV.", "At 633 nm, depending on the polarisation, it reflects 16% along a, 21% along b and 22% along c, a contrast of 5 points by the unrounded values.", "Between 0.5 and 5 eV, a small sphere of it in water absorbs with its most prominent peak at 1.54 eV, where its cross-section for each volume is 78 μm² per μm³ and ε is −3.5 + 2.1i for the polarisation that absorbs most. The sphere's plasmon needs ε₁ near −3.5 and a small ε₂.", "From 7.29 eV to 7.37 eV, ε₁ is negative for one polarisation and positive for another. But to count as hyperbolic it has to be larger in size than ε₂ in both, and no such range is 0.05 eV wide. Within that stretch it comes nearest at 7.32 eV, where ε is 0.14 + 7.8i along a, 0.31 + 6.8i along b and −0.35 + 7.8i along c."]}, "run_times": {"this_property": ["r²SCAN+rVV10 single point with independent-particle optics (8 atoms, 250 k-points, 159 bands, k·p interpolation between the k-points): 2.1 min on 4 vCPUs (AMD EPYC)."]}}